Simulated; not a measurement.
{"formula": "Au4Zn5Al", "space_group": "C2/m", "property": "orbital make-up of the electronic states", "method": {"name": "r²SCAN, with Löwdin's projections of the states", "program": "our DFT code", "known_error": "In our tests on 61 crystals, our DFT code and VASP agreed within 0.05 eV on a centre and 1 point on a share nine times in ten, but another choice of orbitals often changes a share by 10 to 60% of itself, and typically moves a centre by 0.1 eV, or by 0.3 for an early metal's d and 0.7 for a metal's p."}, "notes": ["Our DFT code projects the states on free atoms' orbitals, made orthogonal by Löwdin's method, and our own script averages over energy, so counts and shares are approximate.", "A shell's centre is the mean energy of the middle 80% of its filled states, over all its element's atoms, and its marks are the means around their 10% and 90% points. Its count includes its share of the bonds, so a formally empty shell has one too.", "In our tests against measurement (in arXiv:1505.05245 and arXiv:2007.11150), r²SCAN put the d states of Zn and Cd 1.6 to 3.2 eV too high.", "Energies are from the Fermi level, and states are counted down to −12 eV, or −17 for Zn 3d and Al 3p. A shell may have gaps between its marks, so its centre is a mean and needn't be a level. Weight in a distant band can pull a mark far out, and the centre too.", "Densities of states are of both spins, and are converged to about 5%, except beside narrow peaks and in dips. Those at the Fermi level are averaged over about 0.1 eV, so beside a steep edge they take in its tail.", "These states are calculated without spin–orbit coupling, which would split Au 5d."], "caution": "Some of these results are doubtful; see the notes after them.", "structure": {"cell": {"a": 14.711, "b": 4.147, "c": 5.558, "beta": 113.78}, "sites": [["Au", "4i", 0.1935, 0, 0.7983], ["Au", "4i", 0.4085, 0, 0.6292], ["Zn", "2a", 0, 0, 0], ["Zn", "4i", 0.2052, 0, 0.3105], ["Zn", "4i", 0.3958, 0, 0.0937], ["Al", "2c", 0, 0, 0.5]], "relaxed_in": "r²SCAN", "starting_structure": "a calculated one from the Alexandria database"}, "values": {"filled_shells": {"Au 5d": {"electrons_per_atom": 9.7, "centre_eV": -5.51, "lower_mark_eV": -7.4, "upper_mark_eV": -4.0}, "Zn 3d": {"electrons_per_atom": 10.0, "centre_eV": -8.08, "lower_mark_eV": -8.6, "upper_mark_eV": -7.1}, "Al 3p": {"electrons_per_atom": 3.0, "centre_eV": -4.56, "lower_mark_eV": -8.8, "upper_mark_eV": -0.9}}, "states_at_the_fermi_level_per_eV_per_atom": 0.22, "mean_states_per_eV_per_atom_in_ranges_from_the_fermi_level": {"−1.5 to 0 eV": 0.24, "−0.3 to 0 eV": 0.23, "0 to 0.3 eV": 0.22, "0 to 1.5 eV": 0.26}, "shares_at_the_fermi_level_percent": {"Al 3p": 13, "Au 5d": 10, "Zn 3d": 1, "the rest": 76}, "states_at_the_fermi_level_per_eV_per_atom_of_its_element": {"Au 5d": 0.054, "Zn 3d": 0.005, "Al 3p": 0.28}}, "ground_state": {"method": "r²SCAN", "program": "our DFT code", "energy_above_hull_meV_per_atom": 72, "magnetic_order": "none"}, "notes_on_the_results": {"notes": ["Within 1.5 eV of the Fermi level the density of states, per eV and atom and averaged over about 0.1 eV, is highest (0.33) at the upper end of that range. Within 1.5 eV of the Fermi level it is lowest (0.22) at +0.10 eV.", "The rest of the states lies in shells that aren't named, such as most elements' outer s, or in no orbital, as between the atoms. At the Fermi level it is so large that the named shells are a poor description. Most metals' empty p shells aren't projected on, so their neighbours' counts and shares take in part of that weight."]}, "run_times": {"this_property": ["Our DFT code, r²SCAN single point with density of states (10 atoms, 567 k-points, 3,757-point k-mesh for the density of states): 74 s on 16 vCPUs (AMD EPYC)."]}}